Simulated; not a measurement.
{"formula": "Li6PS5I", "space_group": "Cc", "property": "band gap under pressure", "method": {"name": "r²SCAN, from cells of slightly less and more volume with the shape and atoms relaxed, at 0 K", "program": "dft", "known_error": "In our tests of r²SCAN on nine mostly stiff crystals without moments, the gap's dE/d ln V was on average 1.0 eV from the measured one and its dE/dP 7 meV per GPa, though a soft crystal's error per GPa can be many times that."}, "notes": ["The slopes leave out spin–orbit coupling, which can change them.", "The remaining notes are on the crystal's structure and ground state.", "The gap in r²SCAN is typically 20 to 30% too narrow, by our tests."], "caution": "Some of these results are doubtful; see the notes after them.", "values": {"gap_slope_with_pressure_meV_per_GPa": -34.7, "gap_slope_with_log_volume_eV": 1.0, "least_direct_gap_slope_with_log_volume_eV": 1.0, "hydrostatic_bulk_modulus_GPa": 28.8}, "structure": {"cell": {"a": 12.497, "b": 7.227, "c": 12.294, "beta": 109.38}, "sites": [["Li", "4a", 0.0223, -0.0108, 0.001], ["Li", "4a", 0, 0.4906, 0.5], ["Li", "4a", 0.194, 0.0618, 0.2673], ["Li", "4a", 0.1922, 0.4533, 0.2646], ["Li", "4a", 0.2048, 0.3162, 0.0106], ["Li", "4a", 0.4194, 0.2504, 0.6729], ["P", "4a", 0.4572, 0.2546, 0.2397], ["S", "4a", 0.0841, 0.2554, 0.1168], ["S", "4a", 0.1314, 0.2433, 0.8025], ["S", "4a", 0.3973, 0.0197, 0.2933], ["S", "4a", 0.3981, 0.4864, 0.2972], ["S", "4a", 0.405, 0.2591, 0.063], ["I", "4a", 0.2015, 0.266, 0.4827]], "relaxed_in": "r²SCAN", "starting_structure": "a calculated one from the Materials Project"}, "ground_state": {"method": "r²SCAN", "program": "dft", "energy_above_hull_meV_per_atom": 0, "band_gap_eV": 2.72, "band_gap_with_spin_orbit_eV": 2.63, "magnetic_order": "none"}, "notes_on_the_results": {"notes": ["With 2% less and more volume (steps of 0.02 in ln V), and the shape and atoms relaxed, the pressure changes by +0.60 and −0.55 GPa, which is a bulk modulus of 28.8 GPa. Each 1% of volume changes a by 0.31%, b by 0.33% and c by 0.36%, and the angles too.", "The r²SCAN gap changes by −20 meV when squeezed and by +20 meV when stretched, so dE/d ln V is 1.00 eV and dE/dP is −34.7 meV per GPa.", "The gap stays direct, so the least direct gap has nearly the same slope.", "A slope of under 1 eV in the volume is within the method's error, so even its sign is unsure.", "The remaining notes are on the crystal's structure and ground state.", "The competing phase LiI in space group P6_3mc has its ions in tetrahedra, and isn't the usual form, which is rock salt.", "Learned potentials relaxed some other structures of this formula and put them higher, and DFT didn't calculate them, so one may still be lower."]}, "run_times": {"this_property": ["r²SCAN relaxation in a fixed cell, 7 runs (26 atoms, 75 k-points): from 22 s (1 step) to 69 s (4 steps) on 16 vCPUs (AMD EPYC), summing to 5.0 min.", "r²SCAN single point with band energies, 3 runs (26 atoms, 24 k-points, bands at 14 k-points): 11 to 13 s each on 16 vCPUs (AMD EPYC), summing to 35 s.", "Together these used 89 vCPU-minutes."]}}